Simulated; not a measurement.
{"fragment": "cyclo[CH(SiI3)CHCHCHCH]", "formula": "SiC5H5I3", "face": "ScSi(010)", "about": "Part of a network of reactions for the thermal atomic layer deposition of ScSi on itself. The slab was cut from the crystal at rev-vdW-DF2's lattice (a = 3.975, b = 9.870, c = 3.658 Å), and is 7.6 Å thick, with its lowest 50% of atoms held and Sc and Si outermost. In rev-vdW-DF2 it had the lowest surface energy of 26 endings of 9 low-index faces that aren't polar, each in its smallest cell, at chemical potentials midway between those of the film's equilibria with its two neighbouring solids. In rev-vdW-DF2's tests of this slab with Cl, CO and an adatom, a finer k-mesh than the energies' moved an energy of adsorption by up to 0.01 eV (0.6%), a wider cell (where the site was the same) by 0.007 eV (0.3%), and more held layers by 0.02 eV (1.1%), where the percentages are of those energies' mean size. Its low work function can bring the program's warning of density in the vacuum, but 7.5 Å more vacuum moved the energies of HN(CH₃)₂, CH₃ and Br by at most 0.001 eV (0.1% of their binding).", "method": "Plane-wave PAW DFT. rev-vdW-DF2 made the structures and vibrations, from starts that learned potentials proposed, and r²SCAN+rVV10, optB88-vdW and RPBE are single points on those structures. optB88-vdW is close kin to rev-vdW-DF2, so their agreement shows little, and RPBE has no dispersion, so it binds large fragments too weakly. A star marks what is adsorbed. Each fragment is alone in its cell on a clean face, where a film that grows is crowded and rough. Energies are electronic, with no zero-point energy unless they say so. The slab is Sc32Si32, with its lowest 32 atoms held, in a cell of 1.16 nm² by 27.5 Å, with a dipole correction. Its k-mesh is 2×2 shifted for structures and 3×3 for energies, which are extrapolated from a Gaussian smearing of 0.2 eV. Each energy had a search for lower electronic states. rev-vdW-DF2's also tested for a magnet, and the other methods have spin only where it found one. Free molecules and solids were relaxed in rev-vdW-DF2 too, in cells and meshes of their own, and each method has one cutoff for them and the slab. Atoms count as bonded within 1.22 times the sum of their covalent radii plus 0.1 Å, and hollows of different stacking aren't told apart. Wavenumbers are with the slab held still, so by the reduced mass the stretch of a bond to one of its atoms is too low, by up to about half where that atom is much the lighter.", "search": "The learned potential PET-MAD relaxed 112 starts, which were made by bringing the free molecule down onto the face, so a form that lies behind a barrier isn't among them. It then tried 96 changes to the lowest. Another learned potential relaxed 144 more starts. DFT relaxed 4 of the proposed structures.", "known_errors": ["Against 9 binding energies of H, O and small molecules on Ru, Rh and Ir, derived from measurements, the mean absolute error was 0.33 eV (29% of the mean size) in rev-vdW-DF2, 0.49 (43%) in r²SCAN+rVV10, 0.33 (29%) in optB88-vdW and 0.29 (25%) in RPBE. In rev-vdW-DF2, all of them were too strong. RPBE's error is mostly that of NH₃ and two alkanes, which it binds too weakly or not at all. In rev-vdW-DF2, 7 differences between them of over 0.2 eV (0.61 on average) were 25% off, and 100% had the right sign. So rev-vdW-DF2 missed our pass mark (0.2 eV and 25%, with differences under 50% off and 85% right in sign). Trends between faces are barely tested. No measured case had a halogen, a precursor or a large ligand, or was on Mo or a compound.", "A random 75 early fragments were searched again, about three times as hard and from another seed. In rev-vdW-DF2 that found a state over 0.1 eV lower (3% of a mean formation energy) in 6 of them, by at most 0.8 eV. The larger ones among them had had about 50 to 65 starts on PET-MAD, where later ones have 112."], "first_starts_that_became_something_else_on_PET-MAD": {"cyclo[CH(Si)CHCHCHCH]* + 3 I*": 51, "cyclo[CH(SiI2)CHCHCHCH]* + I*": 36, "[I][Si]1[CH]2[CH][CH][CH][CH]21* + 2 I*": 11, "cyclo[CH(SiI)CHCHCHCH]* + 2 I*": 7, "others": 6}, "outcome": "No minimum was found in which it stays whole. In rev-vdW-DF2 the lowest of its starts relaxed to (Cp)* + SiI* + 2 I*.", "run_times": ["a search for a fragment's poses with the learned potential PET-MAD (78 atoms): 1,310 s on 16 vCPUs (AMD EPYC).", "relaxations with a learned potential, and not DFT (78 atoms): 56 s on one shared H100.", "rev-vdW-DF2 relaxation of a slab, 5 runs (64 to 78 atoms): 66 to 1,092 s each on 16 vCPUs (AMD EPYC, Intel Xeon).", "rev-vdW-DF2 single point on a slab, with a search for lower electronic states, 2 runs (64 atoms): 44 to 457 s each on 16 vCPUs (Intel Xeon).", "r²SCAN+rVV10 single point on a slab, with a search for lower electronic states (64 atoms): 309 s on 16 vCPUs (Intel Xeon).", "optB88-vdW single point on a slab, with a search for lower electronic states (64 atoms): 57 s on 16 vCPUs (Intel Xeon).", "RPBE single point on a slab, with a search for lower electronic states (64 atoms): 38 s on 16 vCPUs (AMD EPYC)."]}